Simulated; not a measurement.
{"formula": "Cs2CaPuBr6", "space_group": "Fm-3m", "property": "band gap", "method": {"name": "HSE06, without phonons or spin–orbit coupling", "program": "dft", "known_error": "We have no test on such magnets, and in our tests on four magnetic dioxides of actinides HSE06 missed the measured gap by 0.3 eV on average."}, "notes": ["Spin–orbit coupling, which is left out, splits the 5f bands of plutonium, and may change this gap markedly.", "HSE06 with spin–orbit coupling isn't set up here for magnets.", "The remaining notes are on the crystal's structure and ground state.", "A partly filled 5f shell has several states in r²SCAN, and a calculation can end in one that is up to 0.1 eV per atom above the lowest, with another gap and another ranking of the magnetic orders. In our tests, r²SCAN put plutonium's dihalides, Pu₂Cl₅ and Pu₂Br₅ 50 to 150 meV per atom below mixtures of the metal and the trihalide. That is doubtful, since a study of the phase diagram of Pu and PuCl₃ found no lower chloride (Los Alamos report LADC-5728).", "r²SCAN puts the filled 5f levels of plutonium too high and the empty ones too low, so the real gap may be much wider than r²SCAN's, as it was by 1.5 to 2 eV in our tests of three dioxides. Spin–orbit coupling, which is left out, splits the 5f bands of plutonium, and may change the band gap markedly.", "r²SCAN+rVV10 can choose the wrong magnetic order, or give one to a crystal that really has none."], "caution": "Some of these results are doubtful; see the notes after them.", "values": {"band_gap_eV": 1.46, "gap_type": "direct", "valence_top_at": "Γ", "conduction_bottom_at": "Γ", "least_direct_gap_eV": 1.46, "band_gap_with_spin_orbit_eV": null}, "structure": {"cell": {"a": 11.526}, "sites": [["Cs", "8c", 0.25, 0.25, 0.25], ["Ca", "4a", 0, 0, 0], ["Pu", "4b", 0.5, 0.5, 0.5], ["Br", "24e", 0.2451, 0, 0]], "relaxed_in": "r²SCAN+rVV10", "starting_structure": "a calculated one from the Alexandria database"}, "ground_state": {"method": "r²SCAN+rVV10", "program": "dft", "energy_above_hull_meV_per_atom": 29, "band_gap_eV": 0.44, "magnetic_order": "ferromagnetic", "kind_of_order_is_decided_in_this_method": false}, "notes_on_the_results": {"notes": ["Both edges belong to the majority spin.", "HSE06's state is the lower of two that were found with the d or f orbitals filled differently, by 109 meV per atom.", "The remaining notes are on the crystal's structure and ground state.", "The ground state's moments on plutonium are the spins alone, without the orbital moments that spin–orbit coupling brings. The real moments on plutonium, and their order, may be quite different, or they may vanish.", "The magnetic order is undecided, since the states that were compared may fill their orbitals differently."]}, "run_times": {"this_property": ["HSE06 single point with band energies, 2 runs (10 atoms, 3×3×3 k-mesh, bands at 3 k-points, spin-polarised): 2.3 to 4.0 min each on 16 vCPUs (Intel Xeon).", "PBEsol+U single point, 4 runs (10 atoms, 2×2×2 k-mesh, spin-polarised): 9 to 14 s each on 4 vCPUs (Intel Xeon), summing to 45 s.", "PBEsol+U search for the lowest filling of the orbitals (10 atoms, 2×2×2 k-mesh, spin-polarised, light settings): 85 s on 4 vCPUs (Intel Xeon).", "Together these used 1.8 vCPU-hours."]}}